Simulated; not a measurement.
{"material": "Pm-3m SrHg(111) on R-3m As(0001)", "family": "joints between two conductors", "design": {"substrate": "As", "film": "SrHg", "fit": 1}, "method": "One abrupt interface between two stoichiometric slabs in vacuum, at 0 K, with the film strained to the substrate. Indices are on the axes of each space group's standard setting. Each crystal was relaxed beforehand in r²SCAN+rVV10 in VASP. The learned potential PET-MAD ranked its faces and endings, and with D3 chose the arrangement, and but for magnetic metals and some other magnets set the film's thinning and inner displacements and each slab's far face, which DFT holds as they are. r²SCAN+rVV10 in our DFT code (PAW, 480 eV, dipole correction) relaxed up to 6 Å on each side of the interface, and the same atoms of each slab alone, for up to three pairs of endings. The values are those of the pair with the highest work of separation less the cost of its two cuts, which is the potential's less what the bare slabs gain in DFT.", "check_against_measurements": {"summary": "The works were compared with published values for 30 pairs. The 6 pairs of solid elements, whose values rest on estimated surface energies, were 0.27 J/m² off (root mean square), but the 24 of a metal on a carbide, nitride or boride, mostly measured as liquid drops and then raised by 28% (the median by which the solid metals' calculated surface energies exceed their liquids' measured surface tensions), were 1.3 J/m² too high on average, and their differences hardly beat predicting none (1.15 against 1.26 J/m²). The work functions of 41 faces, nearly all of elements, were 0.31 eV off, and 0.11 eV too low on average. Works between other compounds, and the distance, are unchecked. About a fifth of the library was added after this comparison: most of its magnets, ordered alloys and semimetals, every crystal of over 24 atoms, and those with Pr, Nd or a noble gas.", "properties": {"work of separation": {"bar": "missed, with an error in a change of 1.18 J/m², against a bar of 0.45 and 1.44 for predicting no change", "least_change_taken_as_resolved": "1.45 J/m²"}, "contact potential": {"bar": "missed, with an error in a change of 0.41 eV, against a bar of 0.30 and 0.82 for predicting no change", "least_change_taken_as_resolved": "0.45 eV"}}}, "warnings": ["Nothing tests how far the two crystals would react in time, or whether this interface could be grown. Other faces, endings or oxygen contents can give very different values."], "caution": "Some of these results are doubtful; see the notes after them.", "substrate": {"formula": "As", "space_group": "R-3m", "lattice_lengths_A": [3.765, 3.765, 10.711], "face": "(0001)", "cells_in_the_ending": 1, "outer_planes_before_relaxing": "As, As at 1.3 Å", "bare_work_function_eV": 4.42}, "film": {"formula": "SrHg", "space_group": "Pm-3m", "lattice_lengths_A": [3.949, 3.949, 3.949], "face": "(111)", "cells_in_the_ending": 1, "outer_planes_before_relaxing": "Hg, Sr at 1.1 Å, Hg at 2.3 Å", "on_the_relaxed_bare_face": "each element's outermost atom lies at a depth of 0.0 Å for Hg and 0.7 Å for Sr", "note": "The lattice lengths are the unstrained crystal's, and the bare levels the strained film's.", "bare_work_function_eV": 3.02}, "fit": "4 cells of SrHg(111) on 9 of As(0001), with [01-1] along [1-210], in 110.5 Å² and 120 atoms; the film is strained by +1.1% and +1.1% in the plane and −0.3% along its normal", "values": {"work_of_separation_J_per_m2": 0.8, "shortest_distance_across_A": 2.75, "contact_potential_eV": -1.4}, "standard_errors": {}, "definitions": {"work_of_separation_J_per_m2": "The energy to part the interface into two relaxed slabs, with the film still strained.", "shortest_distance_across_A": "The shortest distance between an atom of the substrate and one of the film.", "contact_potential_eV": "The film's work function less the substrate's, on the bare faces that join."}, "search": ["the learned potential PET-MAD, with D3's dispersion, relaxed 32 placings of 2 pairs of endings, and has a work of separation of 0.86 J/m² for this one", "As ends, before relaxing and in one cell of its face, in As, As at 1.3 Å", "SrHg ends, before relaxing and in one cell of its face, in Hg, Sr at 1.1 Å, Hg at 2.3 Å"], "other_endings": ["in the same DFT with SrHg ending in Sr, Hg at 1.1 Å, Sr at 2.3 Å, which ranks 0.04 J/m² behind: contact potential −1.87 eV and work of separation 0.77 J/m², with a bare work function of 2.56 eV for SrHg and Sr–As nearest across (its joined cell's furthest atom, of Sr, moved 0.52 Å)"], "bonding": "shortest distance across 2.75 Å (Hg–As, the film's atom first); contacts within 1.17 times their covalent radii and 0.7 Å of both atoms' shortest: Hg–As 0.9 per nm² at 2.75 Å, Sr–As 6.3 per nm² at 3.16–3.46 Å", "structure": {"cell_A": [[11.296, 0.0, 0.0], [-5.648, 9.783, 0.0], [0.0, 0.0, 40.32]], "symbols": "As As As As As As As As As As As As As As As As As As As As As As As As As As As As As As As As As As As As As As As As As As As As As As As As As As As As As As As As As As As As As As As As As As As As As As As As Sr Hg Sr Hg Sr Hg Sr Hg Sr Hg Sr Hg Sr Hg Sr Hg Sr Hg Sr Hg Sr Hg Sr Hg Sr Hg Sr Hg Sr Hg Sr Hg Sr Hg Sr Hg Sr Hg Sr Hg Sr Hg Sr Hg Sr Hg Sr Hg", "substrate_atoms": 72, "positions_from_the_learned_potential_A": [[3.77, 0.0, 6.97], [1.89, 1.09, 8.27], [0.0, 2.17, 10.56], [3.77, 0.0, 11.84], [1.88, 1.09, 14.14], [0.0, 2.17, 15.43], [3.77, 0.04, 17.42], [1.93, 1.09, 18.86], [1.89, 3.26, 6.97], [0.0, 4.35, 8.27], [-1.88, 5.44, 10.56], [1.88, 3.26, 11.84], [-0.0, 4.35, 14.14], [-1.89, 5.44, 15.43], [1.91, 3.29, 17.59], [0.02, 4.39, 18.87], [0.0, 6.52, 6.97], [-1.88, 7.61, 8.27], [-3.76, 8.7, 10.56], [-0.0, 6.52, 11.84], [-1.88, 7.61, 14.14], [-3.76, 8.69, 15.44], [0.02, 6.52, 17.43], [-1.9, 7.61, 18.63], [7.54, 0.0, 6.97], [5.65, 1.09, 8.27], [3.77, 2.17, 10.56], [7.53, 0.0, 11.84], [5.65, 1.09, 14.14], [3.77, 2.18, 15.43], [7.53, 0.01, 17.64], [5.6, 1.09, 18.86], [5.65, 3.26, 6.97], [3.77, 4.35, 8.27], [1.88, 5.44, 10.56], [5.65, 3.26, 11.84], [3.77, 4.35, 14.14], [1.89, 5.43, 15.43], [5.61, 3.28, 17.6], [3.76, 4.35, 18.97], [3.77, 6.52, 6.97], [1.89, 7.61, 8.27], [0.0, 8.7, 10.56], [3.77, 6.52, 11.84], [1.88, 7.61, 14.14], [-0.01, 8.69, 15.43], [3.75, 6.48, 17.58], [1.86, 7.57, 18.86], [0.0, 0.0, 6.97], [9.42, 1.09, 8.27], [7.53, 2.17, 10.56], [11.3, 0.0, 11.84], [9.41, 1.09, 14.14], [7.53, 2.18, 15.42], [-0.01, 0.01, 17.63], [9.4, 1.08, 18.92], [-1.88, 3.26, 6.97], [7.53, 4.35, 8.27], [5.65, 5.44, 10.56], [9.41, 3.26, 11.84], [7.53, 4.35, 14.14], [5.64, 5.43, 15.43], [9.42, 3.25, 17.64], [7.51, 4.39, 18.85], [-3.76, 6.52, 6.97], [5.65, 7.61, 8.27], [3.77, 8.7, 10.56], [7.53, 6.52, 11.84], [5.65, 7.61, 14.14], [3.77, 8.69, 15.43], [7.5, 6.51, 17.41], [5.66, 7.57, 18.83], [3.86, 4.43, 33.35], [6.69, 6.06, 32.23], [6.68, 2.8, 31.04], [3.86, 4.43, 29.98], [6.68, 6.06, 28.81], [6.68, 2.8, 27.69], [3.86, 4.43, 26.55], [6.67, 6.06, 25.27], [6.68, 2.8, 24.36], [3.87, 4.37, 23.15], [6.62, 6.03, 21.65], [6.66, 2.72, 21.24], [-4.61, 9.32, 33.35], [3.86, 1.17, 32.23], [-1.79, 7.69, 31.04], [-4.61, 9.32, 29.98], [3.86, 1.17, 28.81], [-1.79, 7.69, 27.69], [-4.62, 9.32, 26.55], [3.85, 1.19, 25.28], [-1.79, 7.7, 24.41], [-4.59, 9.26, 23.12], [3.82, 1.11, 21.68], [-1.76, 7.59, 21.37], [-1.79, 4.43, 33.35], [1.04, 6.06, 32.23], [1.04, 2.8, 31.04], [-1.79, 4.43, 29.98], [1.04, 6.06, 28.81], [1.03, 2.8, 27.69], [-1.79, 4.43, 26.55], [1.04, 6.06, 25.29], [1.03, 2.8, 24.36], [-1.82, 4.55, 23.11], [1.1, 6.0, 21.68], [0.99, 2.73, 21.23], [1.04, 9.32, 33.35], [9.51, 1.17, 32.23], [3.86, 7.69, 31.04], [1.03, 9.32, 29.98], [9.51, 1.17, 28.81], [3.86, 7.69, 27.69], [1.03, 9.32, 26.55], [9.51, 1.16, 25.44], [3.85, 7.67, 24.35], [0.98, 9.28, 23.08], [9.49, 1.23, 22.05], [3.82, 7.86, 21.23]], "relaxed_positions_A": [[3.77, 0.0, 6.97], [1.89, 1.09, 8.27], [0.0, 2.17, 10.56], [3.77, 0.0, 11.84], [1.88, 1.09, 14.14], [-0.0, 2.18, 15.42], [3.76, 0.04, 17.55], [1.9, 1.09, 18.96], [1.89, 3.26, 6.97], [0.0, 4.35, 8.27], [-1.88, 5.44, 10.56], [1.88, 3.26, 11.84], [0.0, 4.35, 14.14], [-1.89, 5.45, 15.42], [1.89, 3.28, 17.7], [-0.01, 4.4, 18.94], [0.0, 6.52, 6.97], [-1.88, 7.61, 8.27], [-3.76, 8.7, 10.56], [0.0, 6.52, 11.84], [-1.88, 7.61, 14.14], [-3.76, 8.69, 15.42], [0.02, 6.52, 17.52], [-1.89, 7.62, 18.74], [7.54, 0.0, 6.97], [5.65, 1.09, 8.27], [3.77, 2.17, 10.56], [7.53, 0.0, 11.84], [5.65, 1.09, 14.14], [3.76, 2.18, 15.41], [7.53, 0.01, 17.71], [5.61, 1.09, 18.94], [5.65, 3.26, 6.97], [3.77, 4.35, 8.27], [1.88, 5.44, 10.56], [5.65, 3.26, 11.84], [3.77, 4.35, 14.14], [1.88, 5.44, 15.41], [5.61, 3.28, 17.69], [3.75, 4.36, 19.06], [3.77, 6.52, 6.97], [1.89, 7.61, 8.27], [0.0, 8.7, 10.56], [3.77, 6.52, 11.84], [1.88, 7.61, 14.14], [-0.01, 8.69, 15.42], [3.75, 6.5, 17.69], [1.84, 7.6, 18.93], [0.0, 0.0, 6.97], [9.42, 1.09, 8.27], [7.53, 2.17, 10.56], [11.3, 0.0, 11.84], [9.41, 1.09, 14.14], [7.52, 2.18, 15.42], [-0.0, 0.01, 17.71], [9.4, 1.1, 18.99], [-1.88, 3.26, 6.97], [7.53, 4.35, 8.27], [5.65, 5.44, 10.56], [9.41, 3.26, 11.84], [7.53, 4.35, 14.14], [5.64, 5.44, 15.41], [9.41, 3.26, 17.7], [7.51, 4.39, 18.93], [-3.76, 6.52, 6.97], [5.65, 7.61, 8.27], [3.77, 8.7, 10.56], [7.53, 6.52, 11.84], [5.65, 7.61, 14.14], [3.76, 8.7, 15.42], [7.5, 6.52, 17.53], [5.66, 7.59, 18.94], [3.89, 4.4, 33.39], [6.71, 6.03, 32.27], [6.71, 2.77, 31.09], [3.88, 4.4, 30.02], [6.71, 6.03, 28.85], [6.71, 2.77, 27.73], [3.88, 4.4, 26.59], [6.66, 6.06, 25.38], [6.65, 2.8, 24.44], [3.87, 4.39, 23.04], [6.64, 6.04, 21.8], [6.63, 2.76, 21.35], [-4.59, 9.29, 33.39], [3.89, 1.14, 32.27], [-1.76, 7.66, 31.09], [-4.59, 9.29, 30.02], [3.89, 1.14, 28.85], [-1.77, 7.66, 27.73], [-4.59, 9.29, 26.59], [3.83, 1.17, 25.4], [-1.79, 7.68, 24.49], [-4.56, 9.24, 23.14], [3.82, 1.13, 21.82], [-1.84, 7.66, 21.49], [-1.76, 4.4, 33.39], [1.06, 6.03, 32.27], [1.06, 2.77, 31.09], [-1.77, 4.4, 30.02], [1.06, 6.03, 28.85], [1.06, 2.77, 27.73], [-1.77, 4.4, 26.59], [1.01, 6.05, 25.38], [1.05, 2.8, 24.45], [-1.78, 4.5, 23.14], [1.01, 6.05, 21.81], [0.99, 2.78, 21.35], [1.06, 9.29, 33.39], [9.53, 1.14, 32.27], [3.89, 7.66, 31.09], [1.06, 9.29, 30.02], [9.53, 1.14, 28.85], [3.88, 7.66, 27.73], [1.06, 9.29, 26.59], [9.48, 1.16, 25.5], [3.85, 7.64, 24.44], [0.99, 9.25, 23.14], [9.49, 1.19, 22.15], [3.8, 7.76, 21.34]], "largest_force_eV_per_A": 0.051}, "notes_on_the_results": {"warnings": ["As has few states at its Fermi level, which its faces, strain or doping can therefore move, and it's calculated without spin–orbit coupling."]}, "run_times": ["structure search with the learned potential PET-MAD and D3 (120 atoms): 161 s on 16 vCPUs (AMD EPYC).", "r²SCAN+rVV10 relaxation of a slab in our DFT code, 3 runs (72 to 120 atoms): 61 to 386 s each on 16 vCPUs (AMD EPYC).", "r²SCAN+rVV10 single point of a slab in our DFT code, 2 runs (120 atoms): 322 to 447 s each on 60 vCPUs (Intel Xeon).", "r²SCAN+rVV10 single point of a slab in our DFT code, 3 runs (48 to 72 atoms): 76 to 170 s each on 16 vCPUs (AMD EPYC).", "r²SCAN+rVV10 relaxation of a slab in our DFT code (48 atoms): 140 s on 16 vCPUs (AMD EPYC).", "r²SCAN+rVV10 relaxation of a slab in our DFT code (48 atoms): 140 s on 16 vCPUs (Intel Xeon)."]}